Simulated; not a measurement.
{"formula": "Rb2TaCl6", "space_group": "I4/mmm", "property": "relaxed structure and formation energy", "method": {"name": "r²SCAN+rVV10", "program": "dft"}, "notes": ["A learned potential took the relaxation's first steps, and DFT finished it. No distortion of lower symmetry was looked for, except any that an order of spins or orbitals brings, so the crystal may be unstable against one.", "The values with spin–orbit coupling rest on a further run, with no atom moved and the spins started along c. All the others leave it out.", "The hull is built from a list of measured and predicted phases of these elements, in the same method. Most of those were relaxed by a learned potential and then loosely by DFT, which in a few left the potential's cell as it was.", "In our tests the cohesive energies of 22 transition metals missed by 0.4 eV per atom on average, and a compound carries its elements' errors in proportion.", "A label such as Cl1 counts that element's sites, in the structure's order.", "The formation energy is relative to bcc Rb, bcc Ta and Cl₂ molecules.", "Its gap is called direct or indirect in the zone of the magnetic cell, which is twice as large as the crystal's primitive cell and folds its bands.", "Without a U, the gap in r²SCAN+rVV10 of a compound with moments on an open d shell can be several times too narrow.", "The magnetic orders were compared without spin–orbit coupling, which is strong on Ta, and can change which is lowest.", "r²SCAN+rVV10 can choose the wrong magnetic order, or give one to a crystal that really has none."], "values": {"formation_energy_eV_per_atom": -1.996, "energy_above_hull_meV_per_atom": 0, "cohesive_energy_eV_per_atom": 3.98, "band_gap_eV": 0.39, "gap_is_direct": true, "least_direct_gap_eV": 0.39, "density_g_per_cm3": 3.8, "volume_Å3_per_atom": 27.41, "magnetic_order": "antiferromagnetic", "kind_of_order_is_decided_in_this_method": true, "net_moment_μB_per_formula_unit": 0.0, "formation_energy_with_spin_orbit_eV_per_atom": -1.996, "band_gap_with_spin_orbit_eV": 0.36, "dimensions_of_bonding": 3, "is_polar": false, "nearest_neighbours_Å": {"Ta–Cl": 2.37, "Rb–Cl": 3.48}, "neighbours": {"Rb": "12 Cl (8 at 3.48 and 4 at 3.61 Å) [RbCl₁₂ cuboctahedron]", "Ta": "6 Cl (2 at 2.37 and 4 at 2.43 Å) [TaCl₆ octahedron]", "Cl1": "1 Ta at 2.37 Å and 4 Rb at 3.61 Å", "Cl2": "1 Ta at 2.43 Å and 4 Rb at 3.48 Å"}, "lowest_mixture_of_other_formulas": [{"formula": "RbTaCl6", "space_group": "C2/c", "share_of_atoms": 0.556, "formation_energy_eV_per_atom": -1.893, "structure_is_from": "the Materials Project"}, {"formula": "RbCl", "space_group": "Pm-3m", "share_of_atoms": 0.25, "formation_energy_eV_per_atom": -2.282, "structure_is_from": "the Materials Project"}, {"formula": "Rb2Ta3Cl9", "space_group": "C2/m", "share_of_atoms": 0.194, "formation_energy_eV_per_atom": -1.812, "structure_is_by_analogy": true}], "energy_above_that_mixture_meV_per_atom": -22}, "measured": ["Measured on Rb2TaCl6 (phase not stated): formation enthalpy -1669 kJ/mol, or -1.922 eV/atom (single crystal, 298 K).", "Measured on Rb2TaCl6 (phase not stated): formation enthalpy -1669 kJ/mol (single crystal, 298 K)."], "structure": {"cell": {"a": 7.221, "c": 9.463}, "sites": [["Rb", "4d", 0, 0.5, 0.25], ["Ta", "2a", 0, 0, 0], ["Cl", "4e", 0, 0, 0.2505], ["Cl", "8h", 0.2383, 0.2383, 0]], "relaxed_in": "r²SCAN+rVV10", "before_relaxation": {"source": "a guess, made by putting other elements into another crystal's structure, and relaxing or resizing it with learned potentials", "space_group": "I4/mmm", "cell": {"a": 7.169, "c": 9.92}, "sites": [["Rb", "4d", 0, 0.5, 0.25], ["Ta", "2a", 0, 0, 0], ["Cl", "4e", 0, 0, 0.242], ["Cl", "8h", 0.2381, 0.2381, 0]]}}, "notes_on_the_results": {"notes": ["The RbCl in the mixture lies 5 meV per atom below its usual form, which is in space group Fm-3m (COD 9009736).", "No other structure of this formula was found to lie lower.", "The relaxed crystal is itself among the listed phases, one built by analogy with a form of Rb₂NbCl₆."], "on_the_method": {"known_error": "On compounds with a large volume per atom in our tests, it missed measured formation enthalpies by 0.06 eV per atom and volumes by 1.7% on average. Its competing phases and elements may have used any of our builds. Put on one zero, their energies agreed within 0.13 meV per atom in nine of ten, but about one magnetic run in fifty ended in another state."}}, "run_times": {"relaxation_and_ground_state": ["The learned potential PET-MAD, first guess at the structure, which DFT may not use (9 atoms): 12 s on 4 vCPUs (Intel Xeon).", "r²SCAN+rVV10 single point, 9 runs: from 8 s (9 atoms, 75 k-points, light settings) to 28 s (9 atoms, 144 k-points, spin-polarised) on 4 vCPUs (Intel Xeon), summing to 2.8 min.", "r²SCAN+rVV10 single point, 3 runs (18 atoms, spin-polarised): from 12 s (48 k-points, light settings) to 21 s (72 k-points) on 16 vCPUs (Intel Xeon), summing to 45 s.", "r²SCAN+rVV10 relaxation (9 atoms, 75 k-points, spin-polarised, 7 steps): 7 s on 16 vCPUs (Intel Xeon).", "r²SCAN+rVV10 single point with band energies, 3 runs (18 atoms, spin-polarised): from 12 s (32 k-points, bands at 10 k-points) to 41 s (72 k-points, bands at 56 k-points) on 16 vCPUs (Intel Xeon), summing to 72 s.", "r²SCAN+rVV10+SOC single point with band energies (18 atoms, 32 k-points, bands at 10 k-points): 41 s on 16 vCPUs (Intel Xeon).", "Together these used 56 vCPU-minutes."]}}